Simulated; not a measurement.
{"formula": "Zn4MnS5", "space_group": "Cm", "property": "band gap", "method": {"name": "HSE06, without phonons or spin–orbit coupling", "program": "dft", "known_error": "In our tests on eight chalcogenides of divalent manganese, HSE06 missed the measured gap by 0.3 eV on average, and was about 1 eV too narrow in the one oxide."}, "notes": ["Whether the gap is direct is judged in the zone of the magnetic cell, which is twice as large as the crystal's primitive cell and folds its bands.", "Excitations within a partly filled d shell can absorb light far below this gap.", "The remaining notes are on the crystal's structure and ground state.", "r²SCAN can choose the wrong magnetic order, or give one to a crystal that really has none."], "caution": "The crystal's structure or ground state is in some doubt; see the notes after the results.", "structure": {"cell": {"a": 33.246, "b": 3.819, "c": 6.291, "beta": 89.92}, "sites": [["Zn", "2a", 0, 0, 0], ["Zn", "2a", 0.0651, 0, 0.5], ["Zn", "2a", 0.1962, 0, -0.0018], ["Zn", "2a", 0.2638, 0, 0.4979], ["Zn", "2a", 0.466, 0, 0.4991], ["Zn", "2a", 0.5981, 0, -0.0008], ["Zn", "2a", 0.6644, 0, 0.4994], ["Zn", "2a", 0.865, 0, 0.4975], ["Mn", "2a", 0.3995, 0, 0.9984], ["Mn", "2a", 0.7969, 0, 0.9974], ["S", "2a", 0.0658, 0, 0.1271], ["S", "2a", 0.1975, 0, 0.6257], ["S", "2a", 0.2619, 0, 0.127], ["S", "2a", 0.3989, 0, 0.6158], ["S", "2a", 0.4676, 0, 0.1274], ["S", "2a", 0.5981, 0, 0.6263], ["S", "2a", 0.6639, 0, 0.1264], ["S", "2a", 0.798, 0, 0.615], ["S", "2a", 0.8646, 0, 0.1271], ["S", "2a", 0.9988, 0, 0.6271]], "relaxed_in": "r²SCAN", "starting_structure": "a calculated one from the Materials Project"}, "values": {"band_gap_eV": 3.34, "gap_type": "direct", "least_direct_gap_eV": 3.34}, "ground_state": {"method": "r²SCAN", "program": "dft", "energy_above_hull_meV_per_atom": 10, "band_gap_eV": 2.51, "magnetic_order": "antiferromagnetic"}, "notes_on_the_results": {"notes": ["The remaining notes are on the crystal's structure and ground state.", "In its magnetic order, a distortion shifts atoms by up to 0.02 Å, which is averaged out in the structure that is given."]}, "run_times": {"this_property": ["HSE06 single point with band energies (40 atoms, 12 k-points, bands at 6 k-points, spin-polarised): 2.2 min on 32 vCPUs (Intel Xeon)."]}}